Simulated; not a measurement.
{"formula": "Sc4IrZn3", "space_group": "P4/mmm", "property": "magnetic ground state among collinear orders", "method": {"name": "r²SCAN", "program": "dft", "known_error": "On metals with no moment on V to Ni or in an f shell in our tests, it told rightly whether a magnet has a net moment or is an antiferromagnet in 4 of 7, gave moments to 7 of 18 that have no magnetic order, and made weak magnets' moments several times too large. Its competing phases and elements may have used any of our builds. Put on one zero, their energies agreed within 0.13 meV per atom in nine of ten, but about one magnetic run in fifty ended in another state."}, "notes": ["The moments are spins alone, and a site's is that within a sphere whose radius is about 0.4 of its atom's shortest bond.", "The polarisation is averaged over about 0.1 eV.", "The values leave out spin–orbit coupling."], "caution": "Some of these results are doubtful; see the notes after them.", "values": {"magnetic_order": "ferromagnetic", "kind_of_order_is_decided_in_this_method": false, "net_moment_μB_per_formula_unit": 0.05, "magnetisation_T": 0.004, "site_moments_μB": {"Ir": 0.09}, "spin_polarisation_at_fermi_level_percent": 3, "list_of_orders": [{"order": "spins opposed in all of the Ir–Ir pairs at 13.32 Å", "energy_meV_per_magnetic_atom": 0.0}, {"order": "parallel spins", "energy_meV_per_magnetic_atom": 0}, {"order": "no moments", "energy_meV_per_magnetic_atom": 3.6}]}, "structure": {"cell": {"a": 3.276, "c": 13.363}, "sites": [["Sc", "2g", 0, 0, 0.1179], ["Sc", "2g", 0, 0, 0.3727], ["Ir", "1c", 0.5, 0.5, 0], ["Zn", "1d", 0.5, 0.5, 0.5], ["Zn", "2h", 0.5, 0.5, 0.2471]], "relaxed_in": "r²SCAN", "starting_structure": "a guess, made by putting other elements into a known structure and scaling its cell"}, "ground_state": {"method": "r²SCAN", "program": "dft", "energy_above_hull_meV_per_atom": 18}, "notes_on_the_results": {"notes": ["By their coarse meshes of k-points, the list's energies can be several meV off.", "Another structure of this formula, one from Alexandria in space group P4/mmm too but with its atoms arranged differently, lies 16 meV per atom below the crystal.", "The magnetic order is undecided, since the lowest states are too close to rank with confidence. The values are for one of them. DFT often gives a metal weak moments that the real one lacks, so this one's may not be real.", "This is the lowest state found from eight collinear starts. The list's distances and energies, per Ir, are from rougher runs with fewer k-points, on the structure relaxed from parallel spins."]}}